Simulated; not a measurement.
{"formula": "Cs2ZnI2Br2", "space_group": "Ama2", "property": "relaxed structure and formation energy", "method": {"name": "r²SCAN+rVV10", "program": "dft"}, "notes": ["A learned potential took the relaxation's first steps, and DFT finished it. No distortion of lower symmetry was looked for, except any that an order of spins or orbitals brings, so the crystal may be unstable against one.", "The values with spin–orbit coupling rest on a further run, with no atom moved. All the others leave it out.", "The hull is built from a list of measured and predicted phases of these elements, in the same method. Most of those were relaxed by a learned potential and then loosely by DFT, which in a few left the potential's cell as it was.", "A label such as Cs1 counts that element's sites, in the structure's order.", "The formation energy is relative to bcc Cs, hcp Zn, solid I₂ and solid Br₂.", "Our list of phases has no other structure of this formula, so none was compared.", "The gap of a halide in r²SCAN+rVV10 is typically 25 to 35% too narrow, by our tests.", "With spin–orbit coupling a gap in r²SCAN+rVV10 is usually too narrow, so it needn't be nearer the real one than the gap without."], "structure": {"cell": {"a": 11.855, "b": 11.818, "c": 8.466}, "sites": [["Cs", "4a", 0, 0, 0], ["Cs", "4b", 0.25, 0.1683, 0.4337], ["Zn", "4b", 0.25, 0.285, 0.9389], ["I", "8c", 0.0676, 0.3174, 0.1063], ["Br", "4b", 0.25, 0.096, 0.8311], ["Br", "4b", 0.25, 0.4103, 0.7112]], "relaxed_in": "r²SCAN+rVV10", "before_relaxation": {"source": "a calculated one, made by putting other elements into a structure from the Materials Project or the Crystallography Open Database and relaxing it with the learned potential PET-OMat", "space_group": "Ama2", "cell": {"a": 12.18, "b": 12.389, "c": 8.827}, "sites": [["Cs", "4a", 0, 0, 0], ["Cs", "4b", 0.25, 0.1676, 0.4471], ["Zn", "4b", 0.25, 0.2835, 0.947], ["I", "8c", 0.0718, 0.3056, 0.1156], ["Br", "4b", 0.25, 0.101, 0.8385], ["Br", "4b", 0.25, 0.4101, 0.7316]]}}, "values": {"formation_energy_eV_per_atom": -1.505, "energy_above_hull_meV_per_atom": 17, "cohesive_energy_eV_per_atom": 2.81, "band_gap_eV": 4.24, "gap_is_direct": true, "least_direct_gap_eV": 4.24, "density_g_per_cm3": 4.17, "volume_Å3_per_atom": 42.36, "magnetic_order": "none", "formation_energy_with_spin_orbit_eV_per_atom": -1.497, "band_gap_with_spin_orbit_eV": 3.99, "least_direct_gap_with_spin_orbit_eV": 3.99, "dimensions_of_bonding": 3, "is_polar": true, "nearest_neighbours_Å": {"Zn–Br": 2.41, "Zn–I": 2.61, "Cs–Br": 3.47}, "neighbours": {"Cs1": "4 Br (2 at 3.48 and 2 at 3.62 Å) and 4 I (2 at 3.94 and 2 at 4.05 Å)", "Cs2": "3 Br (1 at 3.47, 1 at 3.58 and 1 at 3.70 Å) and 4 I (2 at 3.93 and 2 at 4.04 Å) [distorted CsBr₃I₄ pentagonal bipyramid]", "Zn": "2 Br at 2.41 and 2.43 Å and 2 I at 2.61 Å [ZnBr₂I₂ tetrahedron, angles 105 to 112°]", "I": "1 Zn at 2.61 Å and 4 Cs at 3.93 to 4.05 Å", "Br1": "1 Zn at 2.41 Å and 3 Cs (1 at 3.47 and 2 at 3.48 Å)", "Br2": "1 Zn at 2.43 Å and 4 Cs (1 at 3.58, 2 at 3.62 and 1 at 3.70 Å)"}, "lowest_mixture_of_other_formulas": [{"formula": "Cs2ZnBr4", "space_group": "Pnma", "share_of_atoms": 0.5, "formation_energy_eV_per_atom": -1.683, "structure_is_from": "the Materials Project"}, {"formula": "Cs2ZnI4", "space_group": "P2_1/m", "share_of_atoms": 0.5, "formation_energy_eV_per_atom": -1.361, "structure_is_by_analogy": true}], "energy_above_that_mixture_meV_per_atom": 17}, "notes_on_the_results": {"notes": ["No moments survive from a start with parallel spins.", "The band gap is direct, at Γ."], "on_the_method": {"known_error": "On compounds with a large volume per atom in our tests, it missed measured formation enthalpies by 0.06 eV per atom and volumes by 1.7% on average. Its competing phases and elements may have used any of our builds. Put on one zero, their energies agreed within 0.13 meV per atom in nine of ten, but about one magnetic run in fifty ended in another state."}}, "run_times": {"relaxation_and_ground_state": ["The learned potential PET-MAD, first guess at the structure, which DFT may not use (14 atoms): 15 s on 4 vCPUs (AMD EPYC).", "r²SCAN+rVV10 single point, 2 runs (14 atoms): 15 s (16 k-points) and 38 s (18 k-points, spin-polarised) on 4 vCPUs (Intel Xeon).", "r²SCAN+rVV10 relaxation, 2 runs (14 atoms): 10 s (18 k-points, 6 steps) and 25 s (96 k-points, 2 steps) on 16 vCPUs.", "r²SCAN+rVV10 single point with band energies (14 atoms, 18 k-points, bands at 40 k-points): 11 s on 16 vCPUs (Intel Xeon).", "r²SCAN+rVV10 single point with band energies (14 atoms, 18 k-points, bands at 4 k-points): 18 s on 4 vCPUs (Intel Xeon).", "r²SCAN+rVV10+SOC single point with band energies, 2 runs (14 atoms, 16 k-points): 23 s (bands at 9 k-points) and 29 s (with a search for the band edges over many further k-points) on 16 vCPUs (Intel Xeon).", "Together these used 32 vCPU-minutes."]}}